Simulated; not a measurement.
{"formula": "KTi5S8", "space_group": "C2/m", "property": "electric field gradients and quadrupole couplings", "method": {"name": "r²SCAN", "program": "dft", "known_error": "In our tests on 74 crystals, none a known magnet or with a U, 83 quadrupole couplings lay typically 10% from the measured ones, but small ones can be far off, and in four salts with nearly degenerate d orbitals Fe's Mössbauer splittings were mostly 1.6 to 3 times too large."}, "notes": ["The gradients are for atoms at rest. Vzz is the tensor's principal value of largest size. A coupling is the size of eQVzz/h, for the isotope's tabulated quadrupole moment Q (Stone, IAEA, INDC(NDS)-0833, 2021). A site's number counts its element's sites in the structure's order.", "The gradients are those of the magnetic state, whose order, uneven filling of the orbitals or slight distortion can give a site a gradient or an asymmetry that the structure's symmetry forbids. Where it makes a site's atoms differ, the largest is given. An NQR line leaves out the hyperfine field of that order, which would split it.", "The remaining notes are on the crystal's structure and ground state.", "Without a U, r²SCAN can turn an insulating sulfide or selenide with moments into a metal, as r²SCAN did GaV₄S₈ in our tests, though most such metals had no gap in HSE06 either.", "r²SCAN can give a metal moments that are too large, or that the real one lacks, and can choose the wrong order."], "caution": "Some of these results are doubtful; see the notes after them.", "structure": {"cell": {"a": 17.78, "b": 3.46, "c": 8.898, "beta": 104.83}, "sites": [["K", "2a", 0, 0, 0], ["Ti", "2d", 0, 0.5, 0.5], ["Ti", "4i", 0.1636, 0, 0.4916], ["Ti", "4i", 0.2069, 0, 0.8504], ["S", "4i", 0.0761, 0, 0.6623], ["S", "4i", 0.2583, 0, 0.3316], ["S", "4i", 0.3381, 0, 0.0046], ["S", "4i", 0.4122, 0, 0.6727]], "relaxed_in": "r²SCAN", "starting_structure": "a calculated one, made by putting other elements into a structure from the Materials Project or the Crystallography Open Database and relaxing it with the learned potential PET-OMat"}, "values": {"sites": {"K": {"Vzz_1e21_V_per_m2": 2.14, "asymmetry": 0.49, "isotope": "39K", "quadrupole_coupling_size_MHz": 3.13, "highest_NQR_line_MHz": 1.62}, "Ti1": {"Vzz_1e21_V_per_m2": -2.38, "asymmetry": 0.24, "Vzz_axis": "at 53° to its shortest bond (to S)", "isotope": "49Ti", "quadrupole_coupling_size_MHz": 14.2, "highest_NQR_line_MHz": 3.03}, "Ti2": {"Vzz_1e21_V_per_m2": -3.35, "asymmetry": 0.1, "Vzz_axis": "at 47° to its shortest bond (to S)", "isotope": "49Ti", "quadrupole_coupling_size_MHz": 20.0, "highest_NQR_line_MHz": 4.28}, "Ti3": {"Vzz_1e21_V_per_m2": -1.99, "asymmetry": 0.8, "Vzz_axis": "towards a neighbouring S", "isotope": "49Ti", "quadrupole_coupling_size_MHz": 11.9, "highest_NQR_line_MHz": 2.38}, "S1": {"Vzz_1e21_V_per_m2": 1.34, "asymmetry": 0.17, "isotope": "33S", "quadrupole_coupling_size_MHz": 2.24, "highest_NQR_line_MHz": 1.13}, "S2": {"Vzz_1e21_V_per_m2": -2.63, "asymmetry": 0.3, "isotope": "33S", "quadrupole_coupling_size_MHz": 4.42, "highest_NQR_line_MHz": 2.24}, "S3": {"Vzz_1e21_V_per_m2": -0.66, "asymmetry": 0.46, "isotope": "33S", "quadrupole_coupling_size_MHz": 1.1, "highest_NQR_line_MHz": 0.569}, "S4": {"Vzz_1e21_V_per_m2": -1.34, "asymmetry": 0.54, "isotope": "33S", "quadrupole_coupling_size_MHz": 2.25, "highest_NQR_line_MHz": 1.18}}}, "ground_state": {"method": "r²SCAN", "program": "dft", "energy_above_hull_meV_per_atom": 2, "magnetic_order": "antiferromagnetic"}, "notes_on_the_results": {"notes": ["At K, S1, S2, S3 and S4, a coarser mesh of k-points may change the gradient by up to a quarter, or by 0.04 × 10²¹ V/m² where it is small."]}, "run_times": {"this_property": ["r²SCAN single point with electric field gradients, 2 runs (28 atoms, spin-polarised): 2.5 min (96 k-points) and 4.2 min (225 k-points) on 16 vCPUs (Intel Xeon)."]}}